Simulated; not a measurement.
{"formula": "Mg3N2", "space_group": "R-3c", "property": "orbital make-up of the electronic states", "method": {"name": "r²SCAN, with Löwdin's projections of the states", "program": "our DFT code", "known_error": "In our tests on 61 crystals, our DFT code and VASP agreed within 0.05 eV on a centre and 1 point on a share nine times in ten, but another choice of orbitals often changes a share by 10 to 60% of itself, and typically moves a centre by 0.1 eV, or by 0.3 for an early metal's d and 0.7 for a metal's p."}, "notes": ["Our DFT code projects the states on free atoms' orbitals, made orthogonal by Löwdin's method, and our own script averages over energy, so counts and shares are approximate.", "A shell's centre is the mean energy of the middle 80% of its filled states, over all its element's atoms, and its marks are the means around their 10% and 90% points. Its count includes its share of the bonds, so a formally empty shell has one too.", "What a shell has below the lowest energy that is counted, as in the 2s bands of N, O and F, is left out, so its count can be short.", "Energies are from the valence-band top, and states are counted down to −12 eV. A shell may have gaps between its marks, so its centre is a mean and needn't be a level. Weight in a distant band can pull a mark far out, and the centre too.", "The shares of the highest filled and the lowest empty state are means over any states that are degenerate with them. Those within 0.3 eV can differ, since a flatter band nearby can outweigh that state.", "The remaining notes are on the crystal's structure and ground state.", "The gap in r²SCAN is typically 20 to 30% too narrow, by our tests."], "caution": "Some of these results are doubtful; see the notes after them.", "structure": {"cell": {"a": 5.386, "c": 14.277}, "sites": [["Mg", "18e", 0.2988, 0, 0.25], ["N", "12c", 0, 0, 0.1449]], "relaxed_in": "r²SCAN", "starting_structure": "a calculated one from the Alexandria database"}, "values": {"filled_shells": {"N 2p": {"electrons_per_atom": 5.0, "centre_eV": -1.65, "lower_mark_eV": -3.6, "upper_mark_eV": -0.3}}, "shares_within_0.3_eV_of_the_valence_band_top_percent": {"N 2p": 95, "the rest": 5}, "shares_within_0.3_eV_of_the_conduction_band_bottom_percent": {"N 2p": 10, "the rest": 90}, "shares_of_the_highest_filled_state_percent": {"N 2p": 97, "the rest": 3}, "shares_of_the_lowest_empty_state_percent": {"N 2p": 3, "the rest": 97}}, "ground_state": {"method": "r²SCAN", "program": "our DFT code", "energy_above_hull_meV_per_atom": 56, "magnetic_order": "none"}, "notes_on_the_results": {"notes": ["The rest of the states lies in shells that aren't named, such as most elements' outer s, or in no orbital, as between the atoms. At the conduction-band bottom it is so large that the named shells are a poor description. Most metals' empty p shells aren't projected on, so their neighbours' counts and shares take in part of that weight.", "The remaining notes are on the crystal's structure and ground state.", "The crystal lies 56 meV per atom above another structure of this formula, one from the Materials Project in space group Ia-3."]}, "run_times": {"this_property": ["Our DFT code, r²SCAN single point with density of states (10 atoms, 6×6×6 k-mesh, 13×13×13 k-mesh for the density of states): 12 s on 16 vCPUs (Intel Xeon)."]}}